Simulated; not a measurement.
{"material": "amorphous SiO₂/largely crystalline HfO₂ with an oxide layer of 50% B and 50% Zr", "family": "dipole layers between amorphous silica and largely crystalline hafnia", "design": {"dopant": "B", "codopant": "Zr", "share": 50}, "added_cations_1e14_per_cm2": {"B": 3.63, "Zr": 3.63}, "method": "Learned potentials made this structure. NEP89 quenched the two films, and PET-MAD relaxed them, and then, with every mass set to 25 u, melted the middle of the stack at 5000 K, held it at 3200 K for 4.5 ps, cooled it to 1400 K in 9 ps and then to 100 K, and relaxed it. r²SCAN at 500 eV (PAW, Γ point, dipole correction) then relaxed it for up to 12 steps, towards 0.12 eV/Å. Atoms tagged 0 stayed where the potentials put them, and those tagged 2 moved as one body. The undoped stacks' and crystalline oxides' values were calculated beforehand in the DFT code, with the same PAW files. A threshold shift is the vacuum step of a blank, which is the same stack with a layer of HfO₂, less this stack's.", "check_against_measurements": "This method missed its check: for six elements, differences between mean shifts were 0.32 V off, where 0.25 was allowed and predicting no change gives 0.44. That supports a large change's direction, and not its size. The other quantities are unchecked. No measured shift was compared for B. No measured shift was compared for Zr.", "limits": "There is no silicon channel, gate metal or fixed charge, and the layer was put at the interface by hand. The potentials have no explicit long-range electrostatics. PET-MAD's energies favour large dipoles more than r²SCAN's do, so it probably exaggerates differences between layers. The slab's free faces can set its gap. The melt's height is fixed by an assumed volume for each oxide, which the added thickness mostly repeats.", "note": "This is one small glass. Its step scatters from glass to glass by 0.6 to 1.2 V, depending on the layer, so only the mean of many is a prediction. A state's shares are as the DFT code divides it among the atoms, and another division would give other shares.", "zero_of_the_shifts": "The blank only adds HfO₂ to HfO₂, which should shift nothing, yet its vacuum step lies 0.26 ± 0.05 V from that of the stack with no layer, for an unknown cause. So the zero of these shifts is unsure by about that much, and those from the blank were mostly more negative than the measured ones. This layer's mean shift is negative from the blank and positive from the stack with no layer, so the calculation doesn't show which way it moves a threshold.", "threshold_shift_of_all_cells_V": {"mean": -0.126, "standard_error": 0.064, "cells": 127, "mean_from_the_stack_with_no_layer": 0.138}, "r2SCAN": {"vacuum_step_hafnia_less_silica_eV": -0.563, "slab_gap_eV": 3.797, "highest_filled_state_shares": {"O": 0.96, "Si": 0.0, "Hf": 0.04, "B": 0.0, "Zr": 0.0}, "lowest_empty_state_shares": {"O": 0.39, "Si": 0.01, "Hf": 0.22, "B": 0.01, "Zr": 0.38}, "threshold_shift_V": -1.365, "largest_force_left_eV_per_angstrom": 0.074, "dopants": {"B": {"effective_coordination_number": 2.96, "oxygen_bond_angstrom": 1.365, "share_of_its_oxygens_on_Si": 0.25, "share_of_its_oxygens_on_Hf": 0.58}, "Zr": {"effective_coordination_number": 4.99, "oxygen_bond_angstrom": 2.065, "share_of_its_oxygens_on_Si": 0.18, "share_of_its_oxygens_on_Hf": 0.71}}, "Si_O_Si_bridges": 44, "oxygens_on_one_Si": 8, "O_O_bonds": 0}, "structure_from_the_learned_potentials": {"cell_angstrom": [10.5, 10.5, 29.0], "elements": "O O O O Si O O Si Si Si O O Si O O O O Si Si O O O O O Si Si O Si O O O O O Si Si Si O Si Si Si Si O O O O O O Si O O O O O O O O O O Si Si Si O O Si O O Si O O O Si O O O O O Hf O O Hf O O O O Hf O O O O O O O Hf O Hf O Hf O O Hf O O Hf Hf Hf Hf O Hf Hf O O Hf O O Hf O O O O O O Hf Hf O Hf O O O O O Hf Hf Hf O O Hf O Hf O O Hf O O O O O O B Zr O O O O O B O O O Zr B Zr O Zr O O B", "tags": "1011010000011000100100010110010101111111100011011001010111101110100100012111122221221221111122111222111211122112121221212111211212122222122112221111111111111111111111", "positions_angstrom": [[1.69, 3.872, 12.264], [8.428, 9.501, 7.512], [1.729, 1.411, 12.11], [10.384, 6.408, 13.524], [6.46, 1.243, 6.036], [6.018, 9.253, 12.133], [7.334, 5.438, 5.753], [0.918, 10.482, 6.55], [5.293, 10.36, 8.281], [8.407, 6.592, 6.211], [3.147, 2.494, 6.119], [8.313, 9.789, 12.21], [4.703, 9.227, 11.205], [2.041, 4.934, 6.089], [6.105, 4.55, 8.003], [6.341, 0.931, 7.628], [5.007, 10.127, 9.872], [0.314, 2.493, 8.363], [7.405, 8.448, 8.208], [1.763, 10.332, 10.134], [0.814, 1.424, 7.273], [8.409, 8.034, 5.381], [5.873, 8.886, 7.819], [4.997, 5.237, 10.216], [0.693, 5.272, 6.957], [2.791, 4.393, 13.392], [5.796, 2.734, 12.333], [3.574, 0.929, 6.164], [9.287, 2.164, 8.756], [5.205, 2.706, 9.764], [3.861, 0.274, 7.64], [3.482, 9.902, 12.023], [2.281, 0.068, 5.652], [0.758, 9.349, 9.37], [9.364, 5.158, 14.087], [9.712, 6.171, 11.958], [4.353, 7.646, 11.022], [1.192, 6.345, 9.776], [8.696, 2.415, 10.274], [8.664, 8.947, 10.839], [1.937, 10.339, 11.772], [7.872, 6.982, 7.704], [10.147, 10.115, 5.602], [5.003, 0.852, 5.366], [3.593, 3.166, 14.181], [1.084, 7.915, 10.004], [0.218, 3.897, 7.622], [6.412, 2.639, 10.862], [6.776, 0.433, 13.61], [9.927, 5.966, 6.186], [1.153, 6.205, 8.185], [2.565, 5.82, 10.357], [7.592, 0.254, 5.376], [2.123, 5.193, 14.648], [3.555, 4.084, 8.13], [7.465, 1.35, 10.644], [3.802, 5.42, 12.595], [7.637, 3.672, 10.421], [1.032, 2.66, 11.359], [6.264, 4.364, 6.371], [3.955, 6.08, 11.11], [9.769, 9.705, 9.939], [9.142, 7.582, 11.533], [4.898, 4.13, 9.043], [9.89, 2.528, 11.384], [6.743, 2.852, 5.921], [3.355, 4.049, 6.504], [1.254, 2.684, 9.715], [0.94, 9.397, 7.754], [4.732, 4.597, 5.816], [8.635, 9.6, 5.903], [7.476, 8.566, 9.821], [4.572, 9.539, 21.818], [8.595, 4.256, 19.977], [8.378, 8.662, 15.065], [3.182, 4.458, 19.922], [9.279, 2.566, 18.952], [7.34, 0.793, 23.578], [2.042, 9.538, 21.612], [0.8, 2.54, 23.201], [7.34, 7.796, 23.59], [8.86, 3.493, 17.203], [7.34, 4.288, 23.584], [4.897, 4.294, 23.627], [1.592, 6.657, 15.814], [4.897, 7.788, 23.629], [4.576, 2.542, 21.813], [8.209, 7.849, 19.969], [8.509, 0.906, 19.889], [6.561, 2.853, 18.472], [0.476, 7.434, 19.571], [2.986, 7.908, 15.268], [6.045, 2.54, 23.207], [9.819, 9.539, 21.821], [2.134, 2.669, 19.505], [9.2, 1.029, 17.2], [7.69, 5.984, 19.531], [4.898, 0.792, 23.629], [7.291, 6.048, 21.629], [6.044, 9.539, 23.21], [6.075, 8.882, 15.444], [3.444, 7.581, 19.892], [0.445, 0.086, 17.287], [0.795, 6.04, 23.203], [5.024, 1.624, 18.322], [9.38, 2.295, 15.527], [3.636, 0.186, 17.245], [3.457, 7.79, 22.098], [6.04, 6.041, 23.21], [0.606, 1.552, 18.886], [4.476, 8.252, 17.618], [8.704, 7.792, 22.112], [3.266, 2.726, 17.824], [7.29, 9.541, 21.625], [4.41, 6.306, 18.08], [4.574, 6.042, 21.81], [10.152, 4.294, 23.632], [5.806, 5.868, 19.326], [2.094, 7.793, 23.576], [3.482, 0.978, 19.849], [9.82, 6.044, 21.817], [1.605, 5.803, 19.59], [4.24, 9.304, 15.786], [1.682, 9.303, 18.575], [3.46, 4.291, 22.095], [8.313, 5.59, 15.27], [9.907, 9.385, 18.676], [2.047, 2.542, 21.612], [5.733, 10.347, 19.023], [2.094, 4.287, 23.569], [3.694, 9.424, 19.131], [3.462, 0.79, 22.096], [8.708, 4.292, 22.11], [10.153, 0.792, 23.63], [9.823, 2.544, 21.818], [0.799, 9.538, 23.202], [0.624, 4.096, 19.32], [8.71, 0.791, 22.107], [2.093, 0.788, 23.566], [4.064, 0.589, 14.718], [7.778, 9.653, 19.164], [2.044, 6.046, 21.616], [10.151, 7.788, 23.634], [7.296, 2.546, 21.623], [0.897, 9.459, 12.626], [10.139, 3.85, 14.543], [2.354, 6.092, 17.638], [0.504, 8.659, 19.043], [6.787, 3.903, 16.76], [1.12, 1.681, 16.067], [7.546, 9.087, 17.292], [8.022, 5.956, 17.525], [9.606, 0.769, 14.326], [5.271, 2.271, 16.305], [7.01, 10.015, 12.658], [8.665, 5.088, 12.598], [7.399, 2.826, 15.051], [10.193, 6.402, 16.484], [3.074, 2.004, 15.866], [7.36, 8.873, 15.946], [5.695, 1.94, 14.155], [5.26, 5.203, 16.703], [9.981, 9.421, 14.128], [0.598, 9.197, 15.803], [0.035, 5.612, 10.68], [8.896, 6.037, 16.476]]}, "structure_after_r2SCAN": {"cell_angstrom": [10.5, 10.5, 29.0], "elements": "O O O O Si O O Si Si Si O O Si O O O O Si Si O O O O O Si Si O Si O O O O O Si Si Si O Si Si Si Si O O O O O O Si O O O O O O O O O O Si Si Si O O Si O O Si O O O Si O O O O O Hf O O Hf O O O O Hf O O O O O O O Hf O Hf O Hf O O Hf O O Hf Hf Hf Hf O Hf Hf O O Hf O O Hf O O O O O O Hf Hf O Hf O O O O O Hf Hf Hf O O Hf O Hf O O Hf O O O O O O B Zr O O O O O B O O O Zr B Zr O Zr O O B", "tags": "1011010000011000100100010110010101111111100011011001010111101110100100012111122221221221111122111222111211122112121221212111211212122222122112221111111111111111111111", "positions_angstrom": [[1.694, 3.941, 12.193], [8.428, 9.501, 7.512], [1.767, 1.454, 12.076], [10.366, 6.462, 13.428], [6.46, 1.243, 6.036], [6.046, 9.301, 12.116], [7.334, 5.438, 5.753], [0.918, 10.482, 6.55], [5.293, 10.36, 8.281], [8.407, 6.592, 6.211], [3.147, 2.494, 6.119], [8.332, 9.855, 12.148], [4.74, 9.253, 11.187], [2.041, 4.934, 6.089], [6.105, 4.55, 8.003], [6.341, 0.931, 7.628], [5.037, 10.168, 9.87], [0.314, 2.493, 8.363], [7.405, 8.448, 8.208], [1.815, 10.382, 10.079], [0.814, 1.424, 7.273], [8.409, 8.034, 5.381], [5.873, 8.886, 7.819], [5.011, 5.22, 10.224], [0.693, 5.272, 6.957], [2.764, 4.504, 13.335], [5.777, 2.846, 12.23], [3.574, 0.929, 6.164], [9.287, 2.164, 8.756], [5.219, 2.687, 9.698], [3.861, 0.274, 7.64], [3.506, 9.916, 11.988], [2.281, 0.068, 5.652], [0.782, 9.397, 9.362], [9.347, 5.179, 13.937], [9.716, 6.24, 11.866], [4.433, 7.676, 10.969], [1.223, 6.397, 9.756], [8.711, 2.431, 10.266], [8.691, 9.026, 10.787], [1.98, 10.389, 11.716], [7.872, 6.982, 7.704], [10.147, 10.115, 5.602], [5.003, 0.852, 5.366], [3.576, 3.274, 14.077], [1.093, 7.962, 9.986], [0.218, 3.897, 7.622], [6.427, 2.667, 10.791], [6.819, 0.538, 13.523], [9.927, 5.966, 6.186], [1.153, 6.205, 8.185], [2.609, 5.9, 10.314], [7.592, 0.254, 5.376], [2.063, 5.324, 14.542], [3.555, 4.084, 8.13], [7.476, 1.371, 10.633], [3.803, 5.516, 12.568], [7.656, 3.691, 10.358], [1.049, 2.701, 11.334], [6.264, 4.364, 6.371], [3.993, 6.127, 11.082], [9.797, 9.796, 9.91], [9.202, 7.676, 11.473], [4.898, 4.13, 9.043], [9.906, 2.552, 11.37], [6.743, 2.852, 5.921], [3.355, 4.049, 6.504], [1.267, 2.698, 9.694], [0.94, 9.397, 7.754], [4.732, 4.597, 5.816], [8.635, 9.6, 5.903], [7.493, 8.599, 9.809], [4.554, 9.718, 21.533], [8.572, 4.447, 19.7], [8.351, 8.608, 14.847], [3.144, 4.661, 19.592], [9.293, 2.751, 18.734], [7.323, 0.972, 23.293], [2.025, 9.717, 21.327], [0.783, 2.719, 22.915], [7.323, 7.975, 23.304], [8.871, 3.58, 16.962], [7.323, 4.468, 23.299], [4.88, 4.473, 23.341], [1.493, 6.884, 15.6], [4.879, 7.967, 23.344], [4.558, 2.721, 21.528], [8.162, 8.011, 19.676], [8.5, 1.086, 19.627], [6.526, 3.083, 18.256], [0.45, 7.62, 19.394], [2.98, 8.019, 14.994], [6.028, 2.719, 22.922], [9.801, 9.718, 21.536], [2.114, 2.824, 19.228], [9.161, 1.081, 16.968], [7.605, 6.152, 19.285], [4.881, 0.971, 23.344], [7.274, 6.228, 21.344], [6.026, 9.718, 22.925], [6.058, 8.904, 15.195], [3.409, 7.762, 19.636], [0.425, 0.177, 17.04], [0.778, 6.219, 22.918], [5.042, 1.804, 18.106], [9.31, 2.332, 15.312], [3.563, 0.288, 16.988], [3.44, 7.969, 21.813], [6.022, 6.22, 22.925], [0.611, 1.692, 18.584], [4.444, 8.365, 17.374], [8.687, 7.971, 21.826], [3.246, 2.864, 17.562], [7.273, 9.72, 21.34], [4.326, 6.413, 17.839], [4.557, 6.221, 21.525], [10.135, 4.473, 23.346], [5.729, 6.055, 19.087], [2.076, 7.972, 23.291], [3.476, 1.148, 19.586], [9.803, 6.223, 21.532], [1.522, 5.96, 19.332], [4.236, 9.378, 15.547], [1.655, 9.464, 18.351], [3.443, 4.47, 21.81], [8.26, 5.6, 15.078], [9.892, 9.558, 18.481], [2.03, 2.722, 21.327], [5.738, 10.517, 18.711], [2.076, 4.466, 23.284], [3.677, 9.582, 18.862], [3.445, 0.969, 21.81], [8.691, 4.471, 21.824], [10.136, 0.971, 23.344], [9.806, 2.723, 21.532], [0.781, 9.717, 22.917], [0.577, 4.219, 19.078], [8.693, 0.97, 21.822], [2.076, 0.967, 23.281], [4.09, 0.68, 14.504], [7.787, 9.82, 18.881], [2.027, 6.226, 21.331], [10.134, 7.967, 23.348], [7.278, 2.725, 21.338], [0.925, 9.48, 12.511], [10.13, 3.867, 14.334], [2.257, 6.315, 17.409], [0.488, 8.832, 18.85], [6.782, 4.078, 16.524], [1.092, 1.722, 15.812], [7.531, 9.146, 17.042], [7.92, 6.015, 17.285], [9.62, 0.736, 14.203], [5.288, 2.351, 16.124], [7.03, 10.09, 12.609], [8.65, 5.16, 12.448], [7.39, 2.933, 14.848], [10.118, 6.459, 16.304], [3.037, 2.051, 15.684], [7.331, 8.884, 15.714], [5.669, 2.022, 14.023], [5.211, 5.322, 16.472], [9.948, 9.398, 13.947], [0.58, 9.116, 15.629], [0.058, 5.656, 10.625], [8.834, 6.095, 16.274]]}, "run_times": ["melt and quench of 2 cells with the learned potential PET-MAD, 64 runs (166 atoms): 2,030 to 6,661 s each on 4 vCPUs (AMD EPYC, Intel Xeon).", "r²SCAN relaxation, 127 runs (166 atoms): 93 to 760 s each on 16 vCPUs (AMD EPYC, Intel Xeon).", "HSE06 single point, 4 runs (166 atoms): 392 to 608 s each on 16 vCPUs (AMD EPYC)."]}